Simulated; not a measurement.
{"what": "The passage of one Ti atom through graphene with a six-atom hole (one ring) whose 6 rim atoms each carry one H.", "series": ["Metals through graphene with a six-atom hole (one ring) whose 6 rim atoms each carry one H (the metal changes)", "Ti through openings in graphene (the opening changes)", "Ti through sheets with a six-atom hole (one ring) whose 6 rim atoms each carry one H (the sheet changes)"], "method": "Plane-wave PAW DFT in our DFT code, with a smooth cutoff about 510 eV, Gaussian smearing of 0.05 eV, a dipole correction and a search for lower electronic states at each minimum and top. Structures, and every value that names no other method, are from r²SCAN+rVV10 on a shifted 2×2 k-mesh, at its own lattice constant. The values of HSE06+rVV10, rev-vdW-DF2, RPBE are single points at those structures, and not their own minima or saddles. HSE06's rVV10 has our DFT code's own fitted damping. RPBE has no dispersion. Each value under energies includes the change that r²SCAN+rVV10 gave on a shifted 4×4 k-mesh. The periodic cell is neutral, with one guest, and the sheet free-standing, with no substrate, metal film or field. Energies are static, with no zero-point or thermal terms, and with collinear spin and no spin–orbit coupling.", "search": "The learned potential PET-MAD-S 1.6 proposed the structures: it dropped the atom on up to ten spots of each face (or of one, where they're alike) and put it at 16 random places in the sheet, all within 3.4 Å of the defect's middle, and relaxed 6 ways through, of which 1 had its minima relaxed in DFT. The minima and tops given here were then relaxed in r²SCAN+rVV10, with every atom free and the cell fixed, the tops by a climbing elastic band. The atom was also dropped into the widest channel in r²SCAN+rVV10 itself. The path is the lowest over all those hops, which may be joined through copies by symmetry. Hops that looked far lower than the highest weren't climbed. No path was tried on which the atom stays behind in place of one of the sheet's, so a lower route may exist. The landings and the path were chosen on the coarser k-mesh. In choosing the deepest minimum, one more within 0.15 eV of the lowest was also compared on the finer one.", "lab_check": "The barriers are unchecked, as we found no measured one for a metal's passage through a known opening. Against related measurements, mostly on supported sheets or bulk crystals, r²SCAN+rVV10 missed two of our marks. Taking a top under the free atom's energy plus 0.3 eV as passable, it gave 4 of 5 reported outcomes (3 of them inferred with DFT's help), but not the only one that was blocked, Au at bilayer silica. For K on graphene it gave a binding 46% (0.46 eV) stronger, and a height just over 7% lower, than those on graphite, against marks of 25% and 7%. It met our marks on 6 bond lengths in graphene's holes (1.2% off on average; 4 are EXAFS fits of N-doped carbon powders) and on adatoms' sites and magnetism (5 of 6 right, but not Co's site).", "known_errors": "The search can miss a lower path or minimum. A second one, with other random starts and twice the effort, moved 5 of 58 random cases' barriers by over 0.1 eV: one down by 0.4 eV (53%), and four up by 8 to 14%. Another learned potential led DFT to a barrier over 0.1 eV lower in 2 of 27 (by 4 to 5%), and to such a deeper minimum in 1 of 28 (by 7% of its binding). Cells about twice as large moved 10 barriers by 0.05 eV on average (1.5% of their mean, but 45% of the smallest), and their binding energies by up to 7%, though the cases that depend most on the k-mesh weren't among them. In 4 cases VASP, on the same structures, differed by up to 0.02 eV in the barrier (at most 8%) and up to 0.13 eV in the binding energy (29% of that one).", "definitions": "A minimum counts if the guest has pulled none of the sheet's atoms from its place and lies within 4.2 Å of the defect's axis, or else only where no other was found. A landing is the lowest such one that an atom dropped from that side relaxed into, which can lie within the sheet, or at which the proposed paths stopped at over 0.5 Å from the middle on that side, if the way from there has the same top. A barrier is the path's top over that landing, so it leaves out the energy to get away again afterwards. The binding energy is the free atom's and the empty sheet's, less that of the deepest minimum that counts, which needn't lie on the path. A height is over the sheet's middle plane, as that lies about the atom. The solid metal is hcp Ti.", "empty_sheet": {"cell": "C66H6", "unstrained_lattice_constant_A": 2.455, "faces_are_alike": true, "widest_straight_channel_radius_to_the_nuclei_A": 1.82, "buckling_A": 0.02, "cell_moment_muB": {"r²SCAN+rVV10": 0.0, "HSE06+rVV10": 0.0, "rev-vdW-DF2": 0.0, "RPBE": 0.0}, "work_function_of_the_upper_face_eV": 4.26, "about": "This is the lowest form that was found from starts near the plain cut. One whose atoms have hopped to other sites could be lower.", "largest_move_as_the_opening_relaxed_A": 0.13}, "free_atom_moment_muB": {"r²SCAN+rVV10": 4.0, "HSE06+rVV10": 2.0, "rev-vdW-DF2": 3.47, "RPBE": 3.67}, "energies": {"barrier_from_above_eV": {"r²SCAN+rVV10": 1.04, "HSE06+rVV10": 1.27, "rev-vdW-DF2": 1.02, "RPBE": 1.07}, "binding_energy_eV": {"r²SCAN+rVV10": 1.67, "HSE06+rVV10": 1.62, "rev-vdW-DF2": 1.97, "RPBE": 1.42}, "top_over_the_free_atom_eV": {"r²SCAN+rVV10": -0.64, "HSE06+rVV10": -0.35, "rev-vdW-DF2": -0.94, "RPBE": -0.35}, "deepest_minimum_over_the_solid_metal_eV": {"r²SCAN+rVV10": 3.2}, "top_over_the_solid_metal_eV": {"r²SCAN+rVV10": 4.24}, "deepest_minimum_over_an_adatom_on_the_perfect_sheet_eV": {"r²SCAN+rVV10": -0.18, "HSE06+rVV10": -0.28, "rev-vdW-DF2": -0.2, "RPBE": -0.29}, "top_over_an_adatom_on_the_perfect_sheet_eV": {"r²SCAN+rVV10": 0.86, "HSE06+rVV10": 0.99, "rev-vdW-DF2": 0.82, "RPBE": 0.77}}, "agreement": {"barrier_from_above": "The 4 functionals span 0.25 eV (24% of r²SCAN+rVV10's value), and agree on the sign.", "binding_energy": "The 4 functionals span 0.55 eV (33% of r²SCAN+rVV10's value), and agree on the sign.", "top_over_the_free_atom": "The 4 functionals span 0.59 eV (92% of r²SCAN+rVV10's value), and agree on the sign."}, "rates": {"about": "log₁₀ of the passages a second of an atom at the upper landing, by Arrhenius's law with an assumed, and not calculated, attempt frequency of 10¹³ per second. It leaves out getting away on the far side, and the atom's leaving by easier ways.", "at_100_C": {"r²SCAN+rVV10": -1.0, "HSE06+rVV10": -4.2, "rev-vdW-DF2": -0.8, "RPBE": -1.5, "spread_in_decades": 3.4}, "at_400_C": {"r²SCAN+rVV10": 5.2, "HSE06+rVV10": 3.5, "rev-vdW-DF2": 5.4, "RPBE": 5.0, "spread_in_decades": 1.9}}, "landing_from_above": {"height_A": 1.73, "nearest_neighbours_A": {"C": [2.24, 2.24, 2.26, 2.27]}, "guest_hirshfeld_moment_muB": 2.0, "guest_bader_charge_e": 1.04, "largest_move_of_a_sheet_atom_A": 0.74, "cell_moment_muB": {"r²SCAN+rVV10": 2.0, "HSE06+rVV10": 2.0, "rev-vdW-DF2": 2.0, "RPBE": 2.0}, "work_function_of_the_upper_face_eV": 3.47}, "top_of_the_path": {"height_A": -0.0, "nearest_neighbours_A": {"H": [1.96, 1.97], "C": [2.12, 2.15]}, "guest_hirshfeld_moment_muB": 1.77, "guest_bader_charge_e": 1.21, "largest_move_of_a_sheet_atom_A": 1.33, "cell_moment_muB": {"r²SCAN+rVV10": 2.0, "HSE06+rVV10": 2.0, "rev-vdW-DF2": 2.0, "RPBE": 2.0}, "work_function_of_the_upper_face_eV": 3.99, "energy_of_bending_the_sheet_alone_eV": 2.41}, "lower_minimum_away_from_the_opening": {"under_the_deepest_that_counts_eV": 0.12, "height_A": 1.76, "from_the_axis_A": 4.34, "nearest_neighbours_A": {"C": [2.13, 2.22, 2.27, 2.27, 2.27, 2.28]}}, "path": {"about": "From above to below, in r²SCAN+rVV10, without the finer mesh. Energies count from the landing from above, and the images' include the smearing's entropy.", "steps": [{"minimum_eV": 0.0, "height_A": 1.73, "nearest_neighbours_A": {"C": [2.24, 2.24, 2.26, 2.27]}}, {"hop": "climbed", "top_eV": 1.07, "images_height_A": [1.73, 1.33, 0.49, 0.83, -0.0, -0.85, -0.51, -1.47, -1.74], "images_eV": [0.0, 0.3, 0.98, 0.79, 1.07, 0.78, 1.02, 0.24, 0.04], "images_cell_moment_muB": [2.0, 2.0, 2.0, 2.0, 2.0, 2.0, 2.0, 2.0, 2.0], "its_dips_relaxed": [{"minimum_eV": 0.0, "height_A": 1.73, "nearest_neighbours_A": {"C": [2.24, 2.24, 2.26, 2.26]}}, {"minimum_eV": 0.04, "height_A": -1.74, "nearest_neighbours_A": {"C": [2.24, 2.24, 2.27, 2.27]}}]}, {"minimum_eV": 0.0, "height_A": -1.73, "nearest_neighbours_A": {"C": [2.24, 2.24, 2.26, 2.27]}}], "crosses_this_far_from_the_axis_A": 0.8}, "structures": {"about": "Cartesian positions in Å, from r²SCAN+rVV10, of the guest and of 24 of the sheet's atoms about its way.", "cell": [[14.728, 0.0, 0.0], [-7.364, 12.755, 0.0], [0.0, 0.0, 14.0]], "empty": ["C -1.22 3.55 0.00", "C 0.00 2.89 -0.01", "C 2.47 -2.83 0.00", "C 2.51 -1.45 0.00", "C 2.51 1.45 -0.01", "C 3.69 0.72 0.00", "C 1.22 3.55 -0.01", "C 2.47 2.83 -0.01", "C 3.69 -0.72 0.00", "C -3.69 0.72 0.00", "C -2.47 -2.83 0.01", "C -1.22 -3.55 0.01", "C -3.69 -0.72 0.00", "C -2.51 -1.45 0.01", "C -2.50 1.45 0.00", "C -2.47 2.83 0.00", "C 0.00 -2.89 0.01", "C 1.22 -3.55 0.00", "H -1.57 -0.91 0.01", "H -1.57 0.91 0.00", "H 0.00 1.82 -0.01", "H 1.57 0.91 -0.01", "H 1.57 -0.91 0.00", "H 0.00 -1.82 0.01"], "landing_from_above": ["Ti 1.32 -2.29 1.54", "C -1.22 3.55 0.14", "C 0.00 2.89 0.16", "C 2.47 -2.85 -0.31", "C 2.45 -1.42 -0.22", "C 2.50 1.44 0.04", "C 3.70 0.72 -0.01", "C 1.22 3.55 0.12", "C 2.47 2.82 0.08", "C 3.69 -0.71 -0.09", "C -3.68 0.72 0.11", "C -2.47 -2.84 -0.02", "C -1.23 -3.55 -0.09", "C -3.68 -0.72 0.07", "C -2.50 -1.45 0.02", "C -2.50 1.44 0.15", "C -2.47 2.83 0.13", "C 0.00 -2.83 -0.23", "C 1.24 -3.56 -0.31", "H -1.56 -0.92 0.03", "H -1.57 0.90 0.18", "H 0.00 1.82 0.19", "H 1.58 0.89 0.05", "H 1.65 -0.89 -0.72", "H -0.05 -1.87 -0.73"], "top_of_the_path": ["Ti 0.40 -0.72 0.00", "C -1.22 3.56 0.05", "C 0.00 2.91 0.15", "C 2.46 -2.87 0.08", "C 2.41 -1.43 0.28", "C 2.52 1.47 0.38", "C 3.70 0.72 0.29", "C 1.21 3.56 0.20", "C 2.47 2.84 0.26", "C 3.67 -0.71 0.25", "C -3.69 0.73 -0.21", "C -2.47 -2.84 -0.28", "C -1.23 -3.54 -0.24", "C -3.69 -0.71 -0.27", "C -2.53 -1.45 -0.40", "C -2.52 1.46 -0.15", "C -2.47 2.84 -0.05", "C 0.03 -2.80 -0.27", "C 1.25 -3.56 -0.07", "H -1.63 -0.91 -0.69", "H -1.58 0.92 -0.16", "H -0.01 1.83 0.17", "H 1.60 0.95 0.64", "H 1.84 -1.21 1.25", "H 0.14 -2.20 -1.26"]}, "run_times": ["relaxation with r²SCAN+rVV10 in our DFT code (2 atoms): 4 s on 8 vCPUs (AMD EPYC).", "starting structures, relaxed by the learned potential PET-MAD-S 1.6 (72 atoms): 65 s on 4 vCPUs (AMD EPYC).", "r²SCAN+rVV10 relaxations in our DFT code, with searches for lower electronic states, 12 runs (72 to 73 atoms): 57 to 952 s each on 16 vCPUs (AMD EPYC).", "a search for resting places and paths, by the learned potential PET-MAD-S 1.6 (73 atoms): 997 s on 8 vCPUs (AMD EPYC).", "r²SCAN+rVV10 climbing elastic band in our DFT code, with a search for lower electronic states at its top (73 atoms): 2,059 s on 16 vCPUs (AMD EPYC).", "single points in our DFT code, with searches for lower electronic states, by r²SCAN+rVV10, rev-vdW-DF2, RPBE, 5 runs (1 to 73 atoms): 174 to 724 s each on 16 vCPUs (AMD EPYC).", "HSE06+rVV10 single point in our DFT code, started from r²SCAN+rVV10's, with searches for lower electronic states, 3 runs (72 to 73 atoms): 26 to 35 s each on one H200.", "single points in our DFT code, with searches for lower electronic states, by r²SCAN+rVV10 (72 atoms): 182 s on 16 vCPUs (AMD EPYC).", "HSE06+rVV10 single point in our DFT code, started from r²SCAN+rVV10's, with searches for lower electronic states (1 atoms): 19 s on one H100.", "r²SCAN+rVV10 single points of the free atom in our DFT code, from 2 starts of its spin, with searches for lower electronic states (1 atoms): 123 s on 8 vCPUs (AMD EPYC).", "rev-vdW-DF2 single points of the free atom in our DFT code, from 2 starts of its spin, with searches for lower electronic states (1 atoms): 105 s on 8 vCPUs (Intel Xeon).", "RPBE single points of the free atom in our DFT code, from 2 starts of its spin, with searches for lower electronic states (1 atoms): 50 s on 8 vCPUs (AMD EPYC).", "HSE06+rVV10 single points of the free atom in our DFT code, from 2 starts of its spin, with searches for lower electronic states (1 atoms): 210 s on 8 vCPUs (AMD EPYC).", "r²SCAN+rVV10 relaxation of the solid metal in our DFT code (2 atoms): 12 s on 8 vCPUs (AMD EPYC)."]}